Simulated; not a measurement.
{"formula": "CuNbO3", "space_group": "P2_1/c", "property": "point defect", "of": {"defect": "interstitial H"}, "method": {"name": "HSE06 supercell at one k-point, with the atoms held where r²SCAN left them after a search in PBEsol, and corrected for its size", "program": "VASP 6.6.1, with our DFT code for the band gap and the permittivities, and pydefect 0.10.1 for the correction", "known_error": "Hydrogen's levels were 0.09 eV from measured ones on average in eight semiconductors."}, "notes": ["Charges from +1 to −1 were calculated, in a supercell of 80 atoms whose images lie 10.2 Å apart. There, at one mean-value k-point, away from Γ, VASP relaxed twelve defect structures with PBEsol, and then, with r²SCAN, the best at each charge that the defect held. A relaxation stops, often at its first step in the second functional, once it is predicted to gain under 4 meV more in the first or 8 meV in the second, and that gain is counted. One that runs out of steps may have up to 50 meV left. The size correction (after Kumagai and Oba) uses a static permittivity of 35 to 54 by axis.", "Only its likeliest places were calculated, so a lower one may have been missed. Only the nearest neighbours are listed, so longer bonds may be left out.", "A shallow level's depth isn't the hybrid's own, since the model takes its mass and permittivity from the study in r²SCAN.", "The remaining notes are on the crystal's structure and ground state.", "A real form can lie above another if it is made at high pressure or temperature. DFT can also misrank two forms, as r²SCAN puts rutile above anatase, and hcp Co above bcc.", "r²SCAN binds monovalent Cu in oxides too weakly against divalent Cu and the metal, by about 0.1 eV for each Cu atom in our test against measurement. So it makes Cu₂O unstable against CuO and Cu, though the real one is stable.", "r²SCAN puts Cu's and Ag's filled d levels too high, so such a compound's gap is typically 0.8 to 1.5 eV too narrow, and can close."], "caution": "Some of these results are doubtful; see the notes after them.", "structure": {"cell": {"a": 5.65, "b": 5.115, "c": 7.685, "beta": 95.35}, "sites": [["Cu", "4e", 0.2403, 0.2303, 0.0025], ["Nb", "4e", 0.2584, 0.732, 0.2815], ["O", "4e", 0.0527, 0.0646, 0.8079], ["O", "4e", 0.247, 0.6215, 0.0056], ["O", "4e", 0.437, 0.0549, 0.1917]], "relaxed_in": "r²SCAN", "starting_structure": "a measured one from the Crystallography Open Database"}, "values": {"host_band_gap_eV": 1.82, "stable_charges": [1, 0], "transition_levels": [{"charges": "+1/0", "above_valence_band_eV": 1.82, "below_conduction_band_eV": 0.0, "kind": "shallow donor"}]}, "ground_state": {"method": "r²SCAN", "program": "our DFT code", "energy_above_hull_meV_per_atom": 73, "magnetic_order": "none"}, "notes_on_the_results": {"notes": ["VASP then ran HSE06 on two of the defect's structures and on the perfect cell, with the atoms held. Those are the states that were stable in r²SCAN or might become so, and the hybrid hasn't tested any other charge. The valence-band top is the perfect cell's highest level, moved by r²SCAN's step from its k-point to the true top, and the gap of 1.8 eV is HSE06's by our DFT code.", "As the Fermi level rises through the gap, the defect's charge goes from +1 to 0. (+1/0) is shallow: no deeper state of its electron was found, and a hydrogen-like model with a calculated band mass of 1.3 free-electron masses binds it by under 0.01 eV. No negative state was found to be stable in the gap.", "Counting from the valence-band top, the study from r²SCAN's energies, in the same gap, has (+1/0) shallow, under 0.01 eV from the conduction-band bottom by a hydrogen-like model.", "At a charge of +1, it has 1 O at 1.00 Å.", "In HSE06 some of the charge is in a band at a charge of 0, so that state is left out.", "These further numbers aren't settled. A state at a charge of 0 isn't counted, since some of the charge is in a band. If it is counted, then by HSE06's own states, at +1 and 0, (+1/0) lies 0.09 eV below the conduction-band bottom. The energy of so spread an electron depends on the cell. At its one k-point, the perfect crystal's lowest empty level lies 0.09 eV above the conduction-band bottom, and the electron gains up to 0.15 eV by exchange with itself.", "The remaining notes are on the crystal's structure and ground state.", "The crystal's relaxation began in space group Pc with 20 atoms in the primitive cell, and ended within 0.03 Å of the higher symmetry of space group P2_1/c.", "Another structure of this formula, a measured one (COD 1530352) in space group C2/m, lies 41 meV per atom below the crystal."]}, "run_times": {"this_property": ["Our DFT code, r²SCAN single point (20 atoms, 48 k-points): 16 s on 4 vCPUs (Intel Xeon).", "Our DFT code, r²SCAN single point (20 atoms, 168 k-points): 8 s on 16 vCPUs (AMD EPYC).", "Our DFT code, HSE06 single point with band energies (20 atoms, 72 k-points, bands at 4 k-points): 2.9 min on 16 vCPUs (Intel Xeon).", "Our DFT code, r²SCAN single point with band energies (20 atoms, 80 k-points, bands at 4 k-points): 19 s on 4 vCPUs (Intel Xeon).", "Our DFT code, r²SCAN DFPT Γ-point phonons, permittivity and Born charges with their ground state (20 atoms, 96 k-points, further k-points of its own for the field's response): 1.9 min on 16 vCPUs (AMD EPYC).", "pydefect, finite-size charge corrections, 14 runs: 2 to 3 s each on 4 vCPUs, summing to 36 s.", "Its runs, timed or not, include those on the perfect crystal, and the semilocal search for the defect's structures."]}}